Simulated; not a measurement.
{"formula": "ScMn6Sn2Ge4", "space_group": "P6/mmm", "property": "magnetocrystalline anisotropy and orbital moments", "method": {"name": "r²SCAN with spin–orbit coupling, in the projected form, by second variation, summed by tetrahedra, without the spins' canting", "program": "dft", "known_error": "On 20 ferromagnetic metals in our tests, given their measured structures and orders, it had the measured easy direction for 16 and the anisotropy constant within a factor of two for 10, but another order can reverse its sign. r²SCAN has no unique form for spins that can tilt. On 60 random magnets with small cells, in the DFT code but with smearing, older PAW data and coarser k-meshes, the spin–orbit part in its multicollinear form, which we trust less, differed from the projected form's by a median of 21%, and had the other sign for 6."}, "notes": ["The anisotropy is for 0 K, and includes the dipolar energy. We haven't tested the orbital moments against measurements.", "An element's sites are numbered as they come in the structure.", "The remaining notes are on the crystal's structure and ground state.", "r²SCAN puts grey tin, the reference for Sn, about 0.1 eV per atom too far below white tin, the metal (against the real difference in Mehl et al., arXiv:2010.07168). So a metal's formation energy can be about 0.1 eV too high for each Sn atom, as our fit to measured intermetallics also finds, with a wide scatter. That changes its energy above the hull only where elemental Sn is a competing phase.", "r²SCAN can give a metal moments that are too large, or that the real one lacks, and can choose the wrong order."], "values": {"anisotropy_constant_MJ_per_m3": -0.83, "anisotropy_energy_meV_per_magnetic_atom": -0.17, "easy_plane_at_right_angles_to": "c", "direction_is_clear_of_the_k_point_error": true, "orbital_moments_μB": {"spins along c": {"Mn": 0.022}, "spins along a": {"Mn": 0.019}}}, "structure": {"cell": {"a": 5.246, "c": 8.299}, "sites": [["Sc", "1a", 0, 0, 0], ["Mn", "6i", 0.5, 0, 0.2458], ["Sn", "2e", 0, 0, 0.3345], ["Ge", "2c", "1/3", "2/3", 0], ["Ge", "2d", "1/3", "2/3", 0.5]], "relaxed_in": "r²SCAN", "starting_structure": "a calculated one from the Open Quantum Materials Database"}, "ground_state": {"method": "r²SCAN", "program": "dft", "energy_above_hull_meV_per_atom": 63, "magnetic_order": "antiferromagnetic"}, "notes_on_the_results": {"notes": ["In the calculated order, spins are parallel out to 2.62 Å, and opposed in all of the Mn–Mn pairs at 4.08 Å and in none at 4.22 Å. The real crystal's pattern can be another.", "Spin–orbit coupling is added to the collinear state by second variation. In r²SCAN the spin moments within atomic spheres are Mn ±2.54, Sn ±0.11, Ge2 ±0.16 μB.", "The spins lie in the plane at right angles to c. Along c they cost 0.170 meV per magnetic atom more, so K = −0.83 MJ/m³.", "In meV per magnetic atom, the energy along a less that along c is made of −0.066 from spin–orbit coupling in second variation with smearing, +0.000 from removing the smearing and −0.104 from the dipolar fields between the atoms (without a sample's shape). Half the change in each element's spin–orbit energy is Sc −0.005, Mn +0.128, Sn −0.151, Ge −0.038. That splits what two elements cause together equally between them, and would add up to the first part if second order were exact.", "Orbital moments are means over a site's atoms, projected on orthogonalised (Löwdin) atomic orbitals, in second variation, and positive where parallel to the atom's spin.", "The dipolar part is summed over the spin density of the run without spin–orbit coupling. It leaves out each atom's field on itself, taking an atom to be all the points that lie nearest to it. With touching spheres as the atoms, it would be −0.103 meV per magnetic atom, in place of −0.104.", "In its projected form, r²SCAN sees the spin density only along the direction that is being tested, so a tilt of the spins away from that direction has no exchange field. Symmetry lets the spins cant when they lie along some of these directions. The projected form leaves out the energy of that canting, which can exceed the whole anisotropy, and reverse its sign.", "The finest k-mesh has 1,176 points. The directions' energies are summed on it by tetrahedra, which have no smearing but converge more slowly with the k-mesh. The density, the spin and orbital moments and the elements' shares have a Gaussian smearing of 0.1 eV. The PAW data and the cutoff, of 528 eV, are the defaults of the DFT code."]}, "run_times": {"this_property": ["r²SCAN single point (26 atoms, 147 k-points, spin-polarised): 43 s on 8 vCPUs (Intel Xeon).", "NumPy and SciPy, dipolar sum over the spin density: 19 s on 8 vCPUs (Intel Xeon).", "r²SCAN single point with force-theorem magnetic anisotropy, continued from the converged state (26 atoms, 147 k-points, 1,176-point k-mesh for the non-self-consistent bands, spin-polarised): 5.9 min on 8 vCPUs (Intel Xeon).", "Together these used 56 vCPU-minutes."]}}